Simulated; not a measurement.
{"formula": "Mn3GeC", "space_group": "I4/mcm", "property": "Bader charges", "method": {"name": "r²SCAN, with Bader's analysis of the density", "program": "our DFT code", "known_error": "In our tests on over 100 crystals, our DFT code's and VASP's mean charges of an element differed by 0.01 e in the median, and by about 0.3 e at most, in perchlorates, where our DFT code's match a calculation with all the electrons."}, "notes": ["Sites are numbered by element in the order of the structure's list, and are given only where an element's atoms differ by 0.05 e or more.", "A Bader charge is not an oxidation state: in a salt it's usually smaller, and in an alloy it also counts how the atoms share the space.", "Our own script averages the atoms' charges, and gives any maximum of the density on a bond between two like atoms of a non-metal or metalloid to those atoms.", "Electrons between the atoms, as in an electride, count as an atom's unless the density has a maximum there.", "The remaining notes are on the crystal's structure and ground state.", "A real form can lie above another if it is made at high pressure or temperature. DFT can also misrank two forms, as r²SCAN puts rutile above anatase, and hcp Co above bcc.", "r²SCAN can give a metal moments that are too large, or that the real one lacks, and can choose the wrong order."], "structure": {"cell": {"a": 5.28, "c": 8.344}, "sites": [["Mn", "4a", 0, 0, 0.25], ["Mn", "8h", 0.1727, 0.6727, 0], ["Ge", "4b", 0, 0.5, 0.25], ["C", "4c", 0, 0, 0]], "relaxed_in": "r²SCAN", "starting_structure": "a measured one from the Crystallography Open Database"}, "values": {"mean_charges_e": {"Mn": 0.71, "Ge": -0.61, "C": -1.51}, "charges_of_unlike_sites_e": {"Mn1": 0.83, "Mn2": 0.65}, "mean_basin_volumes_Å3": {"Mn": 10.4, "Ge": 17.1, "C": 9.9}}, "ground_state": {"method": "r²SCAN", "program": "our DFT code", "energy_above_hull_meV_per_atom": 37, "magnetic_order": "ferrimagnetic"}, "notes_on_the_results": {"notes": ["The remaining notes are on the crystal's structure and ground state.", "The crystal lies 37 meV per atom above another structure of this formula, one built by analogy with a form of V₃GeC, in space group Cmcm."]}, "run_times": {"this_property": ["Our DFT code, r²SCAN single point with Bader charges (10 atoms, 800 k-points, spin-polarised): 81 s on 4 vCPUs (Intel Xeon)."]}}